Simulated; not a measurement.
{"formula": "Ag2CdSnTe2Se2", "space_group": "Fmm2", "property": "Seebeck coefficient against doping and temperature", "of": {"carriers": "holes"}, "method": {"name": "Boltzmann equation at a constant relaxation time, on r²SCAN's bands with spin–orbit coupling and without rVV10", "program": "The DFT code and BoltzTraP2 26.3.1", "known_error": "In our tests on six undoped semimetals at 300 K, it had the wrong sign in four, and missed the measured coefficients by 9 to 177 μV/K. In later tests with the DFT code on ScAs and WSi₂, whose bands overlap by over 1 eV, it had the right signs, and missed their small coefficients by up to 7 μV/K. In our tests on 18 doped crystals with gaps under 1 eV in r²SCAN, it missed 76 measured coefficients by 24 μV/K in the median, and nine in ten by under 100."}, "notes": ["BoltzTraP2 interpolated the bands from 315 k-points that symmetry leaves distinct, and misses further points near the edges by about 2 meV.", "The undoped values hang on the gap, and the coefficient above all on the assumption that electrons and holes have the same relaxation time.", "Each mass is that of one parabolic band with as many holes and the same conductivity or Seebeck coefficient. Those are of the holes alone, and count the undoped crystal's own among them.", "While one sign of carrier conducts, the coefficient depends on how the relaxation time changes with energy, and not on its length. The second set of values has scattering in proportion to the density of states, which in doped crystals missed measurements by more, nearly always falling short, and sometimes had the wrong sign.", "Doping only moves the Fermi level in the static crystal's bands, which is crude at 10²¹ per cm³. Phonon drag and polarons are left out, and whether the crystal can be so doped or so heated isn't calculated.", "The remaining notes are on the crystal's structure and ground state.", "r²SCAN+rVV10 puts Cu's and Ag's filled d levels too high, so such a compound's gap is typically 0.6 to 1.1 eV too narrow, and can close."], "caution": "Some of these results are doubtful; see the notes after them.", "structure": {"cell": {"a": 8.651, "b": 8.917, "c": 12.577}, "sites": [["Ag", "8b", 0.25, 0.25, 0], ["Cd", "4a", 0, 0, 0.227], ["Sn", "4a", 0, 0, 0.733], ["Te", "8c", 0, 0.2483, 0.8635], ["Se", "8d", 0.2396, 0, 0.6099]], "relaxed_in": "r²SCAN+rVV10", "starting_structure": "a calculated one from the Open Quantum Materials Database"}, "values": {"net_doping_per_cm3": [1e+18, 1e+19, 1e+20, 1e+21], "seebeck_coefficient_microvolt_per_K": {"300 K": [24, 193, 116, 53], "600 K": [-22, 85, 204, 89], "900 K": [-33, 7, 202, 116]}, "seebeck_coefficient_with_scattering_by_density_of_states_microvolt_per_K": {"300 K": [-106, -92, 11, 42], "600 K": [-59, -84, -86, 43], "900 K": [-38, -47, -94, 21]}, "seebeck_coefficient_by_axis_microvolt_per_K": {"a": {"300 K": [93, 209, 117, 56], "600 K": [69, 177, 214, 91], "900 K": [70, 116, 240, 116]}, "b": {"300 K": [-96, 68, 92, 51], "600 K": [-139, -116, 125, 111], "900 K": [-162, -157, 5, 158]}, "c": {"300 K": [-47, 195, 117, 34], "600 K": [-89, -6, 180, 68], "900 K": [-104, -82, 127, 99]}}, "conductivity_over_relaxation_time_1e18_per_ohm_m_s": {"300 K": [0.45, 0.92, 5.9, 37], "600 K": [1.5, 1.5, 5.1, 36], "900 K": [3.3, 3.1, 5.1, 33]}, "conductivity_over_relaxation_time_by_axis_1e18_per_ohm_m_s": {"a": {"300 K": [0.79, 2.1, 14, 94], "600 K": [2.3, 2.7, 12, 89], "900 K": [4.8, 5.0, 11, 82]}, "b": {"300 K": [0.29, 0.27, 0.87, 4.3], "600 K": [1.1, 0.78, 0.83, 4.6], "900 K": [2.4, 2.1, 1.3, 5.0]}, "c": {"300 K": [0.28, 0.42, 3.1, 14], "600 K": [1.2, 0.98, 2.5, 13], "900 K": [2.6, 2.3, 2.5, 12]}}, "undoped_seebeck_coefficient_microvolt_per_K": {"300 K": -34, "600 K": -33, "900 K": -37}, "undoped_seebeck_coefficient_with_scattering_by_density_of_states_microvolt_per_K": {"300 K": -93, "600 K": -55, "900 K": -37}, "undoped_seebeck_coefficient_by_axis_microvolt_per_K": {"a": {"300 K": 25, "600 K": 54, "900 K": 65}, "b": {"300 K": -113, "600 K": -140, "900 K": -162}, "c": {"300 K": -89, "600 K": -96, "900 K": -107}}, "undoped_conductivity_over_relaxation_time_1e18_per_ohm_m_s": {"300 K": 0.48, "600 K": 1.6, "900 K": 3.3}, "undoped_conductivity_over_relaxation_time_by_axis_1e18_per_ohm_m_s": {"a": {"300 K": 0.77, "600 K": 2.3, "900 K": 4.8}, "b": {"300 K": 0.35, "600 K": 1.2, "900 K": 2.4}, "c": {"300 K": 0.33, "600 K": 1.2, "900 K": 2.6}}, "undoped_carriers_of_each_sign_per_cm3": {"300 K": 1.1e+18, "600 K": 5.9e+18, "900 K": 1.9e+19}, "fermi_level_below_the_valence_band_top_eV": {"300 K": [-0.02, 0.02, 0.12, 0.28], "600 K": [-0.09, -0.05, 0.07, 0.27], "900 K": [-0.13, -0.11, 0.01, 0.25]}, "conductivity_mass_in_electron_masses": {"300 K": [0.3, 0.33, 0.47, 0.75], "600 K": [0.49, 0.5, 0.57, 0.79], "900 K": [0.64, 0.64, 0.67, 0.85]}, "seebeck_mass_in_electron_masses": {"300 K": [0.5, 0.58, 0.93, 1.8], "600 K": [0.98, 1.0, 1.2, 1.6], "900 K": [1.3, 1.3, 1.3, 1.4]}, "highest_power_factor_over_relaxation_time_1e10_W_per_m_K2_s": {"300 K": 13, "600 K": 33, "900 K": 48}, "doping_at_that_power_factor_per_cm3": {"300 K": 6e+20, "600 K": 5e+20, "900 K": 6e+20}, "seebeck_coefficient_at_that_power_factor_microvolt_per_K": {"300 K": 74, "600 K": 126, "900 K": 146}, "with_a_coefficient_of_at_least_100_microvolt_per_K": {"highest_power_factor_over_relaxation_time_1e10_W_per_m_K2_s": {"300 K": 9.2}, "doping_at_that_power_factor_per_cm3": {"300 K": 2e+20}, "seebeck_coefficient_at_that_power_factor_microvolt_per_K": {"300 K": 100}}, "gap_of_these_bands_eV": 0.01}, "ground_state": {"method": "r²SCAN+rVV10", "program": "dft", "energy_above_hull_meV_per_atom": 49, "magnetic_order": "none"}, "notes_on_the_results": {"notes": ["The undoped crystal's own electrons and holes change the coefficient by 10 μV/K or more up to 10¹⁹ per cm³ at 300 K, up to 10²⁰ at 600 K and up to 10²⁰ at 900 K, and the second set's often at heavier doping and lower temperature too. Those values, of which some even have their sign reversed, hang on the gap, and on giving electrons and holes the same relaxation time. r²SCAN usually makes a gap too narrow. HSE06 gives these bands a gap of 0.35 eV.", "The bands have next to no gap or overlap, against a gap or overlap of under 0.05 eV without spin–orbit coupling. A narrow gap or an overlap can change much with the method, and these results with it.", "Within 0.3 eV of their top, the valence bands have maxima at a point near k = (0, 0.06, 0) (2 valleys, with one spin) and at the zone-boundary point k = (1, 0, 0) (one valley, 0.17 eV lower). Here k is in the reciprocal axes of the conventional cell. Valleys with a barrier of under 15 meV between them count as one. Where the coupling parts the spins, a valley that is named for a point may lie beside it.", "If the real crystal has a gap, even HSE06 may leave it too narrow or closed, since the structure was relaxed without one, which can move the bonds that set it.", "The values without an axis are for grains of all orientations side by side. It can conduct under 5% as well along b as it does at best, so the coefficient there is of little use, and a few carriers of the other sign can set it.", "The highest power factor is sought among the dopings of 10¹⁷ to 10²¹ per cm³ that give the coefficient the carriers' own sign, and leave the Fermi level within 0.5 eV of the gap. At 300 K its coefficient is under 100 μV/K in size, so the carriers' own conduction of heat would leave a poor thermoelectric."]}, "run_times": {"this_property": ["r²SCAN single point, 2 runs (8 atoms): 10 s (45 k-points) and 53 s (400 k-points) on 4 vCPUs (AMD EPYC).", "r²SCAN single point with band energies, 2 runs (8 atoms, 200 k-points): 23 s (bands at 161 k-points) and 35 s (bands at 504 k-points) on 16 vCPUs (AMD EPYC).", "r²SCAN single point with band energies (8 atoms, 200 k-points, bands at 12 k-points): 30 s on 4 vCPUs (AMD EPYC).", "r²SCAN+SOC single point with band energies, 4 runs (8 atoms, 245 k-points): from 43 s (bands at 33 k-points) to 97 s (bands at 155 k-points) on 16 vCPUs (AMD EPYC), summing to 4.9 min.", "BoltzTraP2, band interpolation and Boltzmann transport (8 atoms, 8 bands, 315 irreducible k-points): 9 s on 4 vCPUs (AMD EPYC).", "BoltzTraP2, band interpolation and search for valleys (8 atoms, 8 bands, 315 irreducible k-points): 8 s on 4 vCPUs (AMD EPYC).", "Together these used 1.7 vCPU-hours."]}}